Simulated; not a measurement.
{"formula": "AgIrF6", "space_group": "C2/m", "property": "band gap", "method": {"name": "HSE06, without phonons or spin–orbit coupling", "program": "dft", "known_error": "In our one test on a magnet of a 4d or 5d metal HSE06's gap was about 2 eV wider than the measured one, and in 44 magnetic insulators of 3d metals it missed by 0.7 eV on average."}, "notes": ["Whether the gap is direct is judged in the zone of the magnetic cell, which is twice as large as the crystal's primitive cell and folds its bands.", "Spin–orbit coupling, which is left out, may change this gap.", "An atomic sphere holds only a third to three quarters of a 4d or 5d ion's spin.", "The remaining notes are on the crystal's structure and ground state.", "The magnetic orders were compared without spin–orbit coupling, which is strong on Ir, and can change which is lowest.", "r²SCAN can choose the wrong magnetic order, or give one to a crystal that really has none."], "structure": {"cell": {"a": 8.122, "b": 6.071, "c": 5.397, "beta": 115.39}, "sites": [["Ag", "2a", 0, 0, 0], ["Ir", "2d", 0, 0.5, 0.5], ["F", "4i", 0.2642, 0, 0.4788], ["F", "8j", 0.0803, 0.2794, 0.7806]], "relaxed_in": "r²SCAN", "starting_structure": "a calculated one from the Alexandria database"}, "values": {"band_gap_eV": 1.45, "gap_type": "indirect", "least_direct_gap_eV": 1.51, "band_gap_with_spin_orbit_eV": null, "sizes_of_the_largest_moments_within_atomic_spheres_μB": {"Ir": 0.93, "F": 0.14}}, "ground_state": {"method": "r²SCAN", "program": "dft", "energy_above_hull_meV_per_atom": 12, "band_gap_eV": 0.37, "band_gap_with_spin_orbit_eV": 0.39, "magnetic_order": "antiferromagnetic"}, "notes_on_the_results": {"notes": ["HSE06 with spin–orbit coupling isn't set up here for magnets. The change that the coupling makes in r²SCAN would leave a gap of 1.47 eV, but what it does to this partly filled shell there needn't hold in HSE06.", "The remaining notes are on the crystal's structure and ground state.", "The crystal lies 12 meV per atom above another structure of this formula, one from OQMD in space group R-3."]}, "run_times": {"this_property": ["HSE06 single point with band energies (16 atoms, 30 k-points, bands at 5 k-points, spin-polarised): 37 s on 16 vCPUs (AMD EPYC)."]}}